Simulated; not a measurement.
{"formula": "Cr3Ni2Rh3", "space_group": "Immm", "property": "relaxed structure and formation energy", "method": {"name": "r²SCAN", "program": "dft", "known_error": "On magnetic metals in our tests, it missed measured formation enthalpies by 0.08 eV per atom and volumes by 2% on average. Its competing phases and elements may have used any of our builds. Put on one zero, their energies agreed within 0.13 meV per atom in nine of ten, but about one magnetic run in fifty ended in another state."}, "notes": ["A learned potential took the relaxation's first steps, and DFT finished it. No distortion of lower symmetry was looked for, except any that an order of spins or orbitals brings, so the crystal may be unstable against one.", "In our tests the cohesive energies of 22 transition metals missed by 0.4 eV per atom on average, and a compound carries its elements' errors in proportion.", "The states at the Fermi level are averaged over about 0.1 eV.", "A label such as Cr1 counts that element's sites, in the structure's order.", "The formation energy is relative to antiferromagnetic bcc Cr, ferromagnetic fcc Ni and fcc Rh.", "Our list of phases has no other structure of this formula, so none was compared.", "r²SCAN puts the magnetic metals Cr, Fe and Co too low in energy beside many of their compounds, so one that has been made can seem unstable, most of all where that element is among its competing phases. In our tests, the formation energies of CoSb, Co₂P, Zr₂Co, HfCo₂, FeGe, FeSi and Cr₃Si lay about 0.1 to 0.2 eV per atom above measured ones, but those of Pt's alloys with Cr or Fe (CrPt₃, FePt, FePt₃ and Fe₃Pt) lay about as far below.", "r²SCAN can give a metal moments that are too large, or that the real one lacks, and can choose the wrong order.", "r²SCAN's large moments on Cr made several metals' volumes over 5% too large in our tests."], "values": {"formation_energy_eV_per_atom": -0.075, "energy_above_hull_meV_per_atom": 44, "cohesive_energy_eV_per_atom": 4.59, "band_gap_eV": 0.0, "states_at_fermi_level_per_eV_per_atom": 0.92, "unenhanced_sommerfeld_coefficient_mJ_per_K2_per_mol_of_atoms": 2.17, "density_g_per_cm3": 9.49, "volume_Å3_per_atom": 12.74, "magnetic_order": "antiferromagnetic", "kind_of_order_is_decided_in_this_method": true, "net_moment_μB_per_formula_unit": 0.0, "dimensions_of_bonding": 3, "is_polar": false, "nearest_neighbours_Å": {"Cr–Ni": 2.55, "Ni–Rh": 2.58, "Cr–Rh": 2.61}, "neighbours": {"Cr1": "8 Rh (4 at 2.61 and 4 at 2.66 Å) and 4 Cr at 2.69 Å [cuboctahedron]", "Cr2": "4 Ni (2 at 2.55 and 2 at 2.61 Å), 6 Rh (4 at 2.61 and 2 at 2.66 Å) and 2 Cr at 2.69 Å [cuboctahedron]", "Ni": "4 Cr (2 at 2.55 and 2 at 2.61 Å), 4 Rh at 2.58 Å and 4 Ni at 2.61 Å [cuboctahedron]", "Rh1": "8 Cr (4 at 2.61 and 4 at 2.66 Å) and 4 Rh at 2.69 Å [cuboctahedron]", "Rh2": "4 Ni at 2.58 Å, 6 Cr (4 at 2.61 and 2 at 2.66 Å) and 2 Rh at 2.69 Å [cuboctahedron]"}, "lowest_mixture_of_other_formulas": [{"formula": "CrRh", "space_group": "Pmma", "share_of_atoms": 0.75, "formation_energy_eV_per_atom": -0.159, "structure_is_by_analogy": true}, {"formula": "Ni", "share_of_atoms": 0.25}], "energy_above_that_mixture_meV_per_atom": 44}, "structure": {"cell": {"a": 3.638, "b": 3.739, "c": 14.981}, "sites": [["Cr", "2a", 0, 0, 0], ["Cr", "4j", 0.5, 0, 0.3705], ["Ni", "4i", 0, 0, 0.2514], ["Rh", "2c", 0.5, 0.5, 0], ["Rh", "4j", 0.5, 0, 0.1295]], "relaxed_in": "r²SCAN", "before_relaxation": {"source": "a calculated one from the Alexandria database", "space_group": "Immm", "cell": {"a": 3.671, "b": 3.722, "c": 14.968}, "sites": [["Cr", "2a", 0, 0, 0], ["Cr", "4j", 0.5, 0, 0.3722], ["Ni", "4i", 0, 0, 0.2513], ["Rh", "2c", 0.5, 0.5, 0], ["Rh", "4j", 0.5, 0, 0.1288]]}}, "notes_on_the_results": {"notes": ["The hull is built from a list of measured and predicted phases of these elements, in the same method. Most of those were relaxed by a learned potential and then loosely by DFT, which in a few left the potential's cell as it was. Where a further search of such a phase's structure and magnetic order ended lower and lowers the hull, that result counts."]}, "run_times": {"relaxation_and_ground_state": ["The learned potential PET-OMat, first guess at the structure, which DFT may not use (8 atoms): 9 s on 4 vCPUs (AMD EPYC).", "r²SCAN single point, 6 runs (8 atoms): from 12 s (100 k-points, spin-polarised) to 32 s (576 k-points, spin-polarised, light settings) on 4 vCPUs (AMD EPYC), summing to 2.5 min.", "r²SCAN single point, 10 runs (spin-polarised): from 16 s to 44 s (both of those: 16 atoms, 256 k-points, light settings) on 16 vCPUs (AMD EPYC), summing to 3.9 min.", "r²SCAN relaxation, 3 runs (spin-polarised): from 20 s (8 atoms, 384 k-points, 6 steps) to 30 s (16 atoms, 196 k-points, 6 steps) on 16 vCPUs (AMD EPYC), summing to 73 s.", "r²SCAN single point with band energies (16 atoms, 462 k-points, bands at 226 k-points, spin-polarised): 47 s on 16 vCPUs (AMD EPYC).", "Together these used 1.8 vCPU-hours."]}}